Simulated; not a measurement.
{"series": "Al(C2H5)2Br* → Al(C2H5)2* + Br*, on the clean faces of conductors", "what_changes": "the face", "about": "These values are gathered from the members' own records, and the series may have further members that aren't given here. A pair of members is compared in the methods that have both. The methods disagree on it if two put it in opposite orders, each by more than any stated margin, and it's otherwise too close to tell if one is within that margin. Signs are counted likewise. A percentage is null where the mean size is within the margin. Agreement between methods doesn't show that they're right.", "quantities": [{"quantity": "the reaction's energy, in eV", "methods_and_checks": ["Plane-wave PAW DFT. rev-vdW-DF2 made the structures and vibrations, from starts that learned potentials proposed, and r²SCAN+rVV10, optB88-vdW and RPBE are single points on those structures. optB88-vdW is close kin to rev-vdW-DF2, so their agreement shows little, and RPBE has no dispersion, so it binds large fragments too weakly. A star marks what is adsorbed. Each fragment is alone in its cell on a clean face, where a film that grows is crowded and rough. Energies are electronic, with no zero-point energy unless they say so. Against 9 binding energies of H, O and small molecules on Ru, Rh and Ir, derived from measurements, the mean absolute error was 0.33 eV (29% of the mean size) in rev-vdW-DF2, 0.49 (43%) in r²SCAN+rVV10, 0.33 (29%) in optB88-vdW and 0.29 (25%) in RPBE. In rev-vdW-DF2, all of them were too strong. RPBE's error is mostly that of NH₃ and two alkanes, which it binds too weakly or not at all. In rev-vdW-DF2, 7 differences between them of over 0.2 eV (0.61 on average) were 25% off, and 100% had the right sign. So rev-vdW-DF2 missed our pass mark (0.2 eV and 25%, with differences under 50% off and 85% right in sign). Trends between faces are barely tested. No measured case had a halogen, a precursor or a large ligand, or was on Mo or a compound. In all 26 whole reactions that were checked against tabulated enthalpies (of metal halides, carbonyls and RuO₄), all four methods put the way from the gaseous precursor to the film too far uphill, by a mean 1.6 to 1.9 eV a molecule (47% to 57% of the mean size). Their spread doesn't show this error, and how it's shared among the steps is unknown."], "members": [{"member": "Al₃Sc(111)", "rev-vdW-DF2": -0.16, "r²SCAN+rVV10": -0.2, "optB88-vdW": -0.11, "RPBE": -0.19}, {"member": "Al₃Ta(110)", "rev-vdW-DF2": 0.4, "r²SCAN+rVV10": 0.5, "optB88-vdW": 0.39, "RPBE": 0.17}], "agreement": {"margin": 0.05, "all methods but RPBE": {"on_each_member's_sign": {"agree": 2, "disagree": 0}, "on_each_pair's_order": {"agree": 1, "disagree": 0}}, "all methods": {"on_each_member's_sign": {"agree": 2, "disagree": 0}, "on_each_pair's_order": {"agree": 1, "disagree": 0}}, "r²SCAN+rVV10 against rev-vdW-DF2": {"on_each_member's_sign": {"agree": 2, "disagree": 0}, "on_each_pair's_order": {"agree": 1, "disagree": 0}, "mean_difference": 0.03, "mean_absolute_difference_as_percent_of_the_mean_size": 25.0, "mean_absolute_difference_in_changes_between_members_as_percent_of_their_mean_size": 25.0}, "optB88-vdW against rev-vdW-DF2": {"on_each_member's_sign": {"agree": 2, "disagree": 0}, "on_each_pair's_order": {"agree": 1, "disagree": 0}, "mean_difference": 0.02, "mean_absolute_difference_as_percent_of_the_mean_size": 10.7, "mean_absolute_difference_in_changes_between_members_as_percent_of_their_mean_size": 10.7}, "RPBE against rev-vdW-DF2": {"on_each_member's_sign": {"agree": 2, "disagree": 0}, "on_each_pair's_order": {"agree": 1, "disagree": 0}, "mean_difference": -0.13, "mean_absolute_difference_as_percent_of_the_mean_size": 46.4, "mean_absolute_difference_in_changes_between_members_as_percent_of_their_mean_size": 35.7}}}, {"quantity": "the barrier, as the rise from the reactants to the highest of them, the top and the products, in eV", "methods_and_checks": ["Plane-wave PAW DFT. rev-vdW-DF2 made the structures and vibrations, from starts that learned potentials proposed, and r²SCAN+rVV10, optB88-vdW and RPBE are single points on those structures. optB88-vdW is close kin to rev-vdW-DF2, so their agreement shows little, and RPBE has no dispersion, so it binds large fragments too weakly. A star marks what is adsorbed. Each fragment is alone in its cell on a clean face, where a film that grows is crowded and rough. Energies are electronic, with no zero-point energy unless they say so. Against 15 barriers of small molecules on Ru, Rh, Ir and NiAl, derived from measurements (three are those of functionals that match molecular beams, one of them RPBE), the mean absolute error was 0.41 eV (46% of the mean size) in rev-vdW-DF2, 0.50 (55%) in r²SCAN+rVV10, 0.35 (39%) in optB88-vdW and 0.16 (18%) in RPBE. On average rev-vdW-DF2 put the 7 from the gas 0.56 eV (77%) too low, the 5 splittings on the surface 0.29 eV (31%) too low and the 3 recombinations 0.28 eV (22%) too high. In rev-vdW-DF2, 29 differences between them of over 0.2 eV (0.87 on average) were 58% off, and 86% had the right sign. So rev-vdW-DF2 missed our pass mark (0.2 eV and 25%, with differences under 50% off and 85% right in sign). RPBE met it. Trends between faces are barely tested. No measured case had a halogen, a precursor or a large ligand, or was on Mo or a silicide. In all 26 whole reactions that were checked against tabulated enthalpies (of metal halides, carbonyls and RuO₄), all four methods put the way from the gaseous precursor to the film too far uphill, by a mean 1.6 to 1.9 eV a molecule (47% to 57% of the mean size). Their spread doesn't show this error, and how it's shared among the steps is unknown."], "members": [{"member": "Al₃Sc(111)", "note": "In DFT a rough band between a minimum of the reactants and one of the products showed no saddle above both, so the top is the highest minimum on it. ", "rev-vdW-DF2": 0.0, "r²SCAN+rVV10": 0.0, "optB88-vdW": 0.0, "RPBE": 0.01}, {"member": "Al₃Ta(110)", "rev-vdW-DF2": 0.4, "r²SCAN+rVV10": 0.5, "optB88-vdW": 0.39, "RPBE": 0.34}, {"member": "D0₂₃-ZrAl₃(110)", "rev-vdW-DF2": 0.03, "r²SCAN+rVV10": 0.02, "optB88-vdW": 0.05, "RPBE": 0.01}, {"member": "γ-TiAl(110)", "note": "Further bonds part past its top.", "rev-vdW-DF2": 0.13, "r²SCAN+rVV10": 0.16, "optB88-vdW": 0.13, "RPBE": 0.16}], "agreement": {"margin": 0.05, "all methods but RPBE": {"on_each_member's_sign": {"agree": 2, "disagree": 0, "too_close_to_tell": 2}, "on_each_pair's_order": {"agree": 5, "disagree": 0, "too_close_to_tell": 1}}, "all methods": {"on_each_member's_sign": {"agree": 2, "disagree": 0, "too_close_to_tell": 2}, "on_each_pair's_order": {"agree": 5, "disagree": 0, "too_close_to_tell": 1}}, "r²SCAN+rVV10 against rev-vdW-DF2": {"on_each_member's_sign": {"agree": 2, "disagree": 0, "too_close_to_tell": 2}, "on_each_pair's_order": {"agree": 5, "disagree": 0, "too_close_to_tell": 1}, "mean_difference": 0.03, "mean_absolute_difference_as_percent_of_the_mean_size": 25.0, "mean_absolute_difference_in_changes_between_members_as_percent_of_their_mean_size": 27.7}, "optB88-vdW against rev-vdW-DF2": {"on_each_member's_sign": {"agree": 2, "disagree": 0, "too_close_to_tell": 2}, "on_each_pair's_order": {"agree": 5, "disagree": 0, "too_close_to_tell": 1}, "mean_difference": 0.0025, "mean_absolute_difference_as_percent_of_the_mean_size": 5.4, "mean_absolute_difference_in_changes_between_members_as_percent_of_their_mean_size": 6.9}, "RPBE against rev-vdW-DF2": {"on_each_member's_sign": {"agree": 2, "disagree": 0, "too_close_to_tell": 2}, "on_each_pair's_order": {"agree": 5, "disagree": 0, "too_close_to_tell": 1}, "mean_difference": -0.01, "mean_absolute_difference_as_percent_of_the_mean_size": 21.4, "mean_absolute_difference_in_changes_between_members_as_percent_of_their_mean_size": 23.1}}}]}